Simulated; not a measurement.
{"formula": "Rb3Ca2SnCl9", "space_group": "P-3m1", "property": "electric field gradients and quadrupole couplings", "method": {"name": "r²SCAN+rVV10", "program": "dft", "known_error": "In our tests on 74 crystals, 83 quadrupole couplings of various elements lay typically 10% from the measured ones, and within 25% four times in five, though small ones can be far off."}, "notes": ["The gradients are for atoms at rest. Vzz is the tensor's principal value of largest size. A coupling is the size of eQVzz/h, for the isotope's tabulated quadrupole moment Q (Stone, IAEA, INDC(NDS)-0833, 2021). A site's number counts its element's sites in the structure's order.", "Spin–orbit coupling is left out, which can move the gradients at and beside Sn. In our tests it moved some heavy elements' by next to nothing, and Bi's in Bi₂Se₃ by over half.", "The remaining notes are on the crystal's structure and ground state.", "The gap of a halide in r²SCAN+rVV10 is typically 25 to 35% too narrow, by our tests.", "With spin–orbit coupling a gap in r²SCAN+rVV10 is usually too narrow, so it needn't be nearer the real one than the gap without."], "values": {"sites": {"Rb1": {"Vzz_1e21_V_per_m2": 0.023, "asymmetry": 0.0, "isotope": "87Rb", "quadrupole_coupling_size_MHz": 0.073, "highest_NQR_line_MHz": 0.037}, "Rb2": {"Vzz_1e21_V_per_m2": 0.0}, "Ca": {"Vzz_1e21_V_per_m2": 0.053, "asymmetry": 0.0, "isotope": "43Ca", "quadrupole_coupling_size_MHz": 0.052, "highest_NQR_line_MHz": 0.011}, "Sn": {"Vzz_1e21_V_per_m2": -0.199, "asymmetry": 0.0}, "Cl1": {"Vzz_1e21_V_per_m2": 2.47, "asymmetry": 0.02, "Vzz_axis": "towards a neighbouring Ca", "isotope": "35Cl", "quadrupole_coupling_size_MHz": 4.88, "highest_NQR_line_MHz": 2.44}, "Cl2": {"Vzz_1e21_V_per_m2": 5.3, "asymmetry": 0.0, "Vzz_axis": "along its bonds to Ca and Sn", "isotope": "35Cl", "quadrupole_coupling_size_MHz": 10.5, "highest_NQR_line_MHz": 5.24}}}, "structure": {"cell": {"a": 7.632, "c": 9.359}, "sites": [["Rb", "1a", 0, 0, 0], ["Rb", "2d", "1/3", "2/3", 0.3364], ["Ca", "2d", "1/3", "2/3", 0.8397], ["Sn", "1b", 0, 0, 0.5], ["Cl", "3e", 0.5, 0, 0], ["Cl", "6i", 0.17, 0.83, 0.6717]], "relaxed_in": "r²SCAN+rVV10", "starting_structure": "a calculated one from the Alexandria database"}, "ground_state": {"method": "r²SCAN+rVV10", "program": "dft", "energy_above_hull_meV_per_atom": 51, "magnetic_order": "none"}, "notes_on_the_results": {"notes": ["By Löwdin's projections, Cl1's p orbital along the axis of Vzz holds 1.82 electrons, and the two across it 1.90 each on average; Cl2's p orbital along the axis of Vzz holds 1.76 electrons, and the two across it 1.92 each on average. These counts move charge from anions to cations, so they compare only between sites with like neighbours, and to about 0.03 electron. In our tests an imbalance of under 0.2 electron followed the gradient poorly.", "At Rb2, Vzz is under 0.005 in size, and is counted as zero."]}, "run_times": {"this_property": ["r²SCAN+rVV10 single point with electric field gradients (15 atoms, 100 k-points): 26 s on 4 vCPUs (Intel Xeon).", "r²SCAN+rVV10 single point (15 atoms, 100 k-points): 34 s on 4 vCPUs (Intel Xeon).", "Together these used 4.0 vCPU-minutes."]}}